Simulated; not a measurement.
{"formula": "As2Se3", "space_group": "P-1", "property": "electric field gradients and quadrupole couplings", "method": {"name": "r²SCAN+rVV10", "program": "dft", "known_error": "In our tests on 74 crystals, 83 quadrupole couplings of various elements lay typically 10% from the measured ones, and within 25% four times in five, though small ones can be far off."}, "notes": ["The gradients are for atoms at rest. Vzz is the tensor's principal value of largest size. A coupling is the size of eQVzz/h, for the isotope's tabulated quadrupole moment Q (Stone, IAEA, INDC(NDS)-0833, 2021). A site's number counts its element's sites in the structure's order.", "The remaining notes are on the crystal's structure and ground state.", "The gap in r²SCAN+rVV10 is typically 20 to 30% too narrow, by our tests."], "values": {"sites": {"As1": {"Vzz_1e21_V_per_m2": -14.8, "asymmetry": 0.1, "Vzz_axis": "at 58° to its shortest bond (to Se)", "isotope": "75As", "quadrupole_coupling_size_MHz": 111, "highest_NQR_line_MHz": 55.7}, "As2": {"Vzz_1e21_V_per_m2": -15.4, "asymmetry": 0.09, "Vzz_axis": "at 54° to its shortest bond (to Se)", "isotope": "75As", "quadrupole_coupling_size_MHz": 116, "highest_NQR_line_MHz": 57.9}, "As3": {"Vzz_1e21_V_per_m2": -15.3, "asymmetry": 0.1, "Vzz_axis": "at 55° to its shortest bond (to Se)", "isotope": "75As", "quadrupole_coupling_size_MHz": 115, "highest_NQR_line_MHz": 57.6}, "As4": {"Vzz_1e21_V_per_m2": -14.9, "asymmetry": 0.05, "Vzz_axis": "at 58° to its shortest bond (to Se)", "isotope": "75As", "quadrupole_coupling_size_MHz": 112, "highest_NQR_line_MHz": 56.2}, "Se1": {"Vzz_1e21_V_per_m2": -43.5, "asymmetry": 0.42}, "Se2": {"Vzz_1e21_V_per_m2": -43.8, "asymmetry": 0.42}, "Se3": {"Vzz_1e21_V_per_m2": -45.9, "asymmetry": 0.37}, "Se4": {"Vzz_1e21_V_per_m2": -44.0, "asymmetry": 0.4}, "Se5": {"Vzz_1e21_V_per_m2": -44.2, "asymmetry": 0.44}, "Se6": {"Vzz_1e21_V_per_m2": -46.5, "asymmetry": 0.37}}}, "structure": {"cell": {"a": 6.063, "b": 9.103, "c": 10.547, "alpha": 102.12, "beta": 102.63, "gamma": 89.73}, "sites": [["As", "2i", 0.0573, 0.1292, 0.1643], ["As", "2i", 0.1786, 0.8173, 0.3373], ["As", "2i", 0.3925, 0.6878, 0.6667], ["As", "2i", 0.3942, 0.3701, 0.8275], ["Se", "2i", 0.0545, 0.2848, 0.8804], ["Se", "2i", 0.0854, 0.0779, 0.3829], ["Se", "2i", 0.2316, 0.3792, 0.2438], ["Se", "2i", 0.2604, 0.4275, 0.6104], ["Se", "2i", 0.3219, 0.7824, 0.8853], ["Se", "2i", 0.4955, 0.881, 0.2551]], "relaxed_in": "r²SCAN+rVV10", "starting_structure": "a guess, made by putting other elements into another crystal's structure, and relaxing or resizing it with learned potentials"}, "ground_state": {"method": "r²SCAN+rVV10", "program": "dft", "energy_above_hull_meV_per_atom": 21, "magnetic_order": "none"}, "notes_on_the_results": {"notes": ["By Löwdin's projections, As2's p orbital along the axis of Vzz holds 1.14 electrons, and the two across it 0.86 each on average; As3's p orbital along the axis of Vzz holds 1.14 electrons, and the two across it 0.86 each on average; As4's p orbital along the axis of Vzz holds 1.14 electrons, and the two across it 0.87 each on average. These counts move charge from anions to cations, so they compare only between sites with like neighbours, and to about 0.03 electron. In our tests such counts followed large changes of a gradient, but not always those of about 10%.", "The remaining notes are on the crystal's structure and ground state.", "The crystal lies 21 meV per atom above another structure of this formula, a measured one (COD 9011471) in space group P2_1/c."]}, "run_times": {"this_property": ["r²SCAN+rVV10 single point with electric field gradients (20 atoms, 72 k-points): 23 s on 16 vCPUs (AMD EPYC).", "r²SCAN+rVV10 single point (20 atoms, 72 k-points): 46 s on 16 vCPUs (AMD EPYC).", "Together these used 18 vCPU-minutes."]}}